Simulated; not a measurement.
{"formula": "Sc2Pt3Si2", "space_group": "Pbam", "property": "optical response and colour of a metal", "method": {"name": "r²SCAN", "program": "dft", "known_error": "In our tests on 21 metals, its reflectance near 633 nm missed the measured one by 4 percentage points in the median, but by 19 to 28 in copper, TiN and AuAl₂, and in an earlier test by 38 in VN."}, "notes": ["The spectrum is that of independent particles, without local fields or spin–orbit coupling. The free electrons' damping isn't calculated, but taken as 0.1 eV. The transitions between bands are smeared by 0.1 eV, and their lifetimes, which would smooth peaks and dips, are left out.", "A reflectance is a flat surface's at normal incidence, and the colour is that of its mirror reflection in daylight. They and ε are means over polarisations. The film is free-standing and has that mean ε, and the sunlight is AM1.5G. The sphere is far smaller than the wavelength, and a value for a range is a mean over photon energy.", "The lowest plasmon is taken as the first energy at which ε₁ rises through zero with an ε₂ under 2, or under 5 if that zero is sharp. The strongest peak of energy loss can lie far higher. Over 8 eV ε₁ often grazes zero, so the plasmon can be many eV wide, and another zero could have counted. Its energy hasn't been tested against measurement."], "values": {"unscreened_plasma_energy_of_free_electrons_eV": 1.92, "least_unscreened_plasma_energy_over_polarisations_eV": 1.23, "polarisation_of_plasmon_and_onset": "along c", "lowest_plasmon_eV": 19.29, "interband_onset_eV": 0.71, "reflectance_percent": {"450 nm": 46, "550 nm": 51, "633 nm": 52, "650 nm": 51}, "permittivity_at_633_nm": {"ε1": 17, "ε2": 25}, "interband_ε2": {"0.5 eV": 0.92, "0.75 eV": 1.3, "1 eV": 14, "1.25 eV": 23, "1.5 eV": 19, "2 eV": 27, "3 eV": 14, "5 eV": 11}, "colour_CIELAB": {"L*": 77, "a*": 0, "b*": 5, "C*": 5}, "sunlight_absorbed_by_an_opaque_piece_percent": 51, "daylight_through_a_10_nm_film_percent": 19, "width_of_hyperbolic_range_eV": 0.02, "absorption_of_a_small_sphere_in_water_um2_per_um3": {"400 to 700 nm": 11, "700 to 1350 nm": 2.8}, "mean_interband_ε2_from_800_to_2500_nm": 12}, "structure": {"cell": {"a": 6.378, "b": 8.686, "c": 4.051}, "sites": [["Sc", "4g", 0.1087, 0.3305, 0], ["Pt", "2a", 0, 0, 0], ["Pt", "4h", 0.1911, 0.588, 0.5], ["Si", "4h", 0.0744, 0.8508, 0.5]], "relaxed_in": "r²SCAN", "starting_structure": "a measured one from the Crystallography Open Database"}, "ground_state": {"method": "r²SCAN", "program": "dft", "energy_above_hull_meV_per_atom": 0, "magnetic_order": "none"}, "notes_on_the_results": {"notes": ["The free electrons' plasma energy is 1.92 eV (1.2 along a, 2.0 along b and 2.4 along c). The plasmon is given for light polarised along c, where the crystal conducts best. That polarisation's ε₁ first rises through zero at 0.44 eV, but with an ε₂ of 6.8 that is too damped to count as a plasmon. The lowest zero that is sharp, or has little loss, is the plasmon at 19.29 eV.", "Up to 8 eV, the mean ε₂ of the transitions between bands has a local peak of 27 at 2.0 eV. For light polarised along c, the ε₂ of the transitions between bands first reaches 1 at 0.71 eV. A clear window, in which it stays under 1 just above the plasmon, is looked for only where the plasmon lies under 5 eV.", "At 633 nm, by axis, ε is 21 + 34i along a, 20 + 25i along b and 11 + 17i along c. Depending on the polarisation, it reflects 57% along a, 53% along b and 46% along c, a contrast of 12 points by the unrounded values.", "The absorption of a small sphere of it in water has no strong, clear peak between 0.5 and 5 eV, but rises to 44 μm² per μm³ by 5 eV. The sphere's plasmon needs ε₁ near −3.5 and a small ε₂.", "From 2.56 eV to 2.85 eV, ε₁ is negative for one polarisation and positive for another, and that is the widest of several such stretches. But to count as hyperbolic it has to be larger in size than ε₂ in both, and no such range is 0.05 eV wide. Within that stretch it comes nearest at 2.72 eV, where ε is −1.4 + 17i along a, 4.7 + 17i along b and 8.1 + 12i along c."]}, "run_times": {"this_property": ["r²SCAN single point with independent-particle optics (14 atoms, 280 k-points, 118 empty bands): 45 min on 4 vCPUs (AMD EPYC)."]}}